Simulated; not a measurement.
{"formula": "Lu2Zr2O7", "space_group": "C2/m", "property": "elastic stiffness", "method": {"name": "r²SCAN, from the stresses under strains of about 1% with the atoms relaxed, at 0 K", "program": "dft", "known_error": "In our tests of r²SCAN on semiconductors and insulators without moments, the bulk modulus was typically 6% from the measured one (167 crystals), and the shear modulus 4%, mostly too high (57)."}, "notes": ["The constants are the independent ones, in Voigt's notation, with x along a and y in the plane of a and b.", "The remaining notes are on the crystal's structure and ground state.", "The gap in r²SCAN is typically 20 to 30% too narrow, by our tests."], "structure": {"cell": {"a": 6.856, "b": 9.274, "c": 5.538, "beta": 100}, "sites": [["Lu", "4g", 0, 0.3102, 0], ["Zr", "4i", 0.2572, 0, 0.3993], ["O", "2c", 0, 0, 0.5], ["O", "4i", 0.4422, 0, 0.7356], ["O", "8j", 0.2323, 0.1775, 0.1991]], "relaxed_in": "r²SCAN", "starting_structure": "a calculated one from the Alexandria database"}, "values": {"bulk_modulus_GPa": null, "shear_modulus_GPa": null, "young_modulus_GPa": null, "poisson_ratio": null, "elastically_stable": false, "elastic_constants_GPa": {"C11": 285, "C12": 102, "C13": 100, "C22": 124, "C23": 75.0, "C33": 178, "C44": 3.1, "C55": 49.6, "C66": 43.2, "C15": -16.1, "C25": 31.5, "C35": 3.6, "C46": 21.7}, "density_g_per_cm3": 6.17}, "ground_state": {"method": "r²SCAN", "program": "dft", "energy_above_hull_meV_per_atom": 133, "magnetic_order": "none"}, "notes_on_the_results": {"notes": ["The crystal is mechanically unstable, and has no moduli: a strain in the proportions ε₄ = 1, ε₆ = −0.4 lowers its energy.", "The remaining notes are on the crystal's structure and ground state.", "Another structure of this formula, one built by analogy with a form of Gd₂Zr₂O₇, in space group Fd-3m, lies 26 meV per atom below the crystal."]}, "run_times": {"this_property": ["r²SCAN relaxation in a fixed cell for the elastic constants, 9 runs (11 atoms, 120 k-points): from 6 s (1 step) to 18 s (6 steps) on 16 vCPUs (AMD EPYC), summing to 2.1 min."]}}